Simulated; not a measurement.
{"formula": "Li3Sc(BO3)2", "space_group": "P2_1/c", "property": "large polarons", "method": {"name": "r²SCAN, by Fröhlich's model and Feynman's solution of it, from the band masses, the Born charges and the vibrations at Γ", "program": "dft", "known_error": "In our tests on six simple semiconductors and halides, the electrons' coupling lay within 20% of the value that follows from measurements in five (listed by Devreese, arXiv:cond-mat/0004497) and was half of it in CuCl (whose measured phonon we took from memory), and holes, edges of d or f bands and compounds of Pb, Bi or Po weren't tested."}, "notes": ["Masses are in electron masses, at the polar phonons' energy from each band edge, and α is the Fröhlich coupling. The model leaves out short-range forces, which can trap a carrier whatever its α.", "Here k is in the reciprocal vectors of the cell that is given.", "The remaining notes are on the crystal's structure and ground state.", "The gap in r²SCAN is typically 20 to 30% too narrow, by our tests."], "values": {"electron_frohlich_coupling": null, "electron_polaron_binding_meV": null, "electron_polaron_mass_m_e": null, "hole_frohlich_coupling": 6.29, "hole_polaron_binding_meV": null, "hole_polaron_mass_m_e": null, "mean_longitudinal_polar_phonon_meV": 82}, "structure": {"cell": {"a": 4.764, "b": 5.928, "c": 9.383, "beta": 119.84}, "sites": [["Li", "2a", 0, 0, 0], ["Li", "4e", 0.3128, 0.2509, 0.2965], ["Sc", "2c", 0, 0, 0.5], ["B", "4e", 0.3908, 0.6931, 0.3757], ["O", "4e", 0.1224, 0.7357, 0.3898], ["O", "4e", 0.3072, 0.2477, 0.4966], ["O", "4e", 0.3709, 0.5832, 0.2412]], "relaxed_in": "r²SCAN", "starting_structure": "a measured one from the Crystallography Open Database"}, "ground_state": {"method": "r²SCAN", "program": "dft", "energy_above_hull_meV_per_atom": 0, "magnetic_order": "none"}, "notes_on_the_results": {"notes": ["ε∞ is 2.97 and ε₀ is 9.50, and 1/ε∞ − 1/ε₀, as a mean over directions, is 0.230. The longitudinal polar modes that screen most lie between 46 and 171 meV. One mean stands for them only roughly.", "Electrons, at Γ: the conductivity mass is 2.5, and α uses ⟨√m⟩² = 2.0. Summed over the polar modes, α is 4.38, and with a mean phonon of 82 meV the length √(ħ/2mω) is 4.8 Å. The polaron is bound by 382 meV, and its mass is 7.6. So heavy a carrier, with so short a length, may really be a small polaron, which this model doesn't describe. None of these numbers for the electrons counts as a value, since in r²SCAN another valley at the zone-boundary point k = (0.5, 0, 0), or a flat stretch of the band, lies within 0.05 eV of their edge, and the model leaves that out.", "Holes, at the zone-boundary point k = (0.5, 0, 0): the conductivity mass is 4.3, and α uses ⟨√m⟩² = 4.1. Summed over the polar modes, α is 6.29, and with a mean phonon of 81 meV the length √(ħ/2mω) is 3.4 Å. The polaron is bound by 577 meV, and its mass is 47. With the band's anisotropy, the coupling adds to the polaron's mass, to first order, as α = 7.53 would in a round band. By direction and band, the masses run from about 1.7 to 11 or more, so one mass stands for them only roughly. The polaron's binding and mass count as no value, since so strongly coupled a carrier may well trap itself and hop, which a large polaron's model doesn't describe. Many carriers would lie further from the edge than the band was followed, so the conductivity mass and the polaron's mass are rough. Another valley at the zone-boundary point k = (0.5, 0.5, −0.5), 0.07 eV further from the gap, is left out.", "Each band within 0.12 eV of an edge is calculated out to 0.4 Å⁻¹ from it, and interpolated smoothly between the calculated directions. The conductivity mass is from the carriers' mean squared speed in those bands, by Boltzmann's weights. Their kT is set to two fifths of the phonons' energy, so that a parabolic band's current would be carried at that energy.", "For the coupling and the range of masses, a band is taken as a parabola in each direction, which understates α and the polaron's mass where it flattens further out. Where it doesn't reach the phonons' energy, the parabola is fitted where it comes nearest to that, and is rough. In the coupling, a split-off band counts by its Boltzmann factor at 300 K, or is left out if it's over 0.04 eV away and flat in some direction. A polaron's mass is the conductivity mass times the factor that Feynman's whole solution gives for the ellipsoid that best fits its band."]}, "run_times": {"this_property": ["r²SCAN DFPT Γ-point phonons, permittivity and Born charges with their ground state (24 atoms, 40 k-points, further k-points of its own for the field's response): 52 s on 16 vCPUs (Intel Xeon).", "r²SCAN single point with band energies, 2 runs (24 atoms, 40 k-points, bands at 105 k-points): 8 to 11 s each on 16 vCPUs (Intel Xeon).", "r²SCAN single point with band energies, 6 runs (24 atoms, 40 k-points): from 12 s (bands at 5 k-points) to 44 s (bands at 15 k-points) on 4 vCPUs (Intel Xeon), summing to 1.9 min.", "Together these used 26 vCPU-minutes."]}}